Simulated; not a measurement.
{"formula": "Er3O2F5", "space_group": "Pnma", "property": "lattice thermal conductivity", "of": {"temperature_K": 300}, "method": {"name": "the phonons' Boltzmann equation with three-phonon, four-phonon and isotope scattering, and wave-like tunnelling between branches, on forces from r²SCAN", "program": "Our DFT code, phono3py 4.13 and FourPhonon 1.3, with our own scripts for the force constants", "known_error": "In our test of r²SCAN near 300 K on 44 crystals that are bonded in three dimensions, it lay typically 13% above single crystals' measured values and 50% above polycrystals', and one in ten was off by a factor of 2."}, "notes": ["The crystal is taken as perfectly ordered, and any mixing of its elements on one kind of site, as in a solid solution, would usually lower the conductivity, and greatly if their masses differ widely.", "The conductivity is a mean over directions, for the perfect lattice as it is at 0 K, whether or not that survives to this temperature.", "The force constants were fitted to the forces in 36 randomly displaced supercells, with Born charges found by perturbation theory in our DFT code with r²SCAN.", "The strongest bonds set the cubic forces' share, which says little of a loosely held atom.", "The carriers' medians are weighted by the heat that each mode carries, and that of the free path needn't be the product of the other two. These medians follow whichever modes still carry the heat, so more scattering can raise them.", "Branches are counted from the lowest at each wavevector.", "The phonons' mesh has 105 wavevectors, and a listed mode's share of the heat is that of all its equivalent wavevectors together. The modes nearest Γ also stand for the longer waves that the mesh misses, so their shares, and those of the lowest frequencies, depend on the mesh. The four-phonon rates are sampled at random, so the lifetime and share of a mode that is scattered mostly that way can be far off.", "Tunnelling between branches is in the conductivity, and is left out of the shares of the heat and of the medians.", "The 4f levels of Er, which scatter phonons and hold heat in a real crystal, are left out.", "An element's sites are numbered in the order in which the structure lists them.", "Wavevectors q are in the reciprocal axes of the conventional cell.", "Our tests of these vibrations against measurement had no crystal with a partly filled 4f shell in the core.", "The remaining notes are on the crystal's structure and ground state.", "Er is calculated as trivalent, with its 4f electrons held in the core, so their moment and levels are left out. Its PAW file is pslibrary's, regenerated with an added f projector that was set by agreement with VASP.", "The gap in r²SCAN is usually too narrow, but the 4f levels that are left out, above all Pr's and Tb's, can really lie inside a wide gap, and make the real one narrower still."], "structure": {"cell": {"a": 5.557, "b": 16.897, "c": 5.294}, "sites": [["Er", "4c", 0.2383, 0.25, 0.0415], ["Er", "8d", 0.1737, 0.0972, 0.4622], ["O", "8d", 0.0378, 0.6684, 0.7973], ["F", "4c", 0.1134, 0.25, 0.6385], ["F", "8d", 0.115, 0.5137, 0.7158], ["F", "8d", 0.1646, 0.6261, 0.3269]], "relaxed_in": "r²SCAN", "starting_structure": "a calculated one from the Materials Project"}, "values": {"conductivity_W_per_m_K": 2.7, "conductivity_by_axis_W_per_m_K": {"a": 3.2, "b": 2.0, "c": 2.8}, "isotopically_pure_conductivity_W_per_m_K": 2.7, "conductivity_in_100_nm_grains_W_per_m_K": 2.1, "conductivity_by_axis_within_one_100_nm_grain_W_per_m_K": {"a": 2.6, "b": 1.7, "c": 2.0}, "frequency_below_which_heat_is_carried_in_100_nm_grains_cm-1": {"50%": 65, "90%": 185}, "percent_of_heat_by_the_lowest_three_branches_in_100_nm_grains": 42, "lattice_thermal_diffusivity_mm2_per_s": 0.96, "isochoric_heat_capacity_MJ_per_m3_K": 2.79, "heat_carriers": {"median_free_path_nm": 22, "median_speed_km_per_s": 2.5, "median_lifetime_ps": 7.9, "percent_of_heat_capacity_that_carries_half_the_heat": 0.66}, "frequency_below_which_heat_is_carried_cm-1": {"50%": 54, "90%": 156}, "percent_of_heat_by_frequency_cm-1": {"0 to 25": 6, "25 to 50": 42, "50 to 75": 21, "75 to 100": 12, "100 to 125": 5, "125 to 150": 4, "150 to 175": 2, "175 to 200": 2, "200 to 225": 1, "225 to 250": 1, "over 250": 4}, "percent_of_heat_by_branch": {"1": 15, "2": 25, "3": 12, "4": 8, "5": 6, "6": 3, "7 to 120": 31}, "modes_that_carry_the_most_heat": [{"branch": 3, "at": "q = (0, 0, 1/7)", "equivalent_wavevectors": 2, "frequency_cm-1": 42, "speed_km_per_s": 4.4, "lifetime_ps": 25, "percent_of_heat": 6.1}, {"branch": 1, "at": "q = (1/5, 1/3, 0)", "equivalent_wavevectors": 4, "frequency_cm-1": 37, "speed_km_per_s": 2.7, "lifetime_ps": 19, "percent_of_heat": 4.0}, {"branch": 2, "at": "q = (0, 1/3, 1/7)", "equivalent_wavevectors": 4, "frequency_cm-1": 33, "speed_km_per_s": 2.8, "lifetime_ps": 22, "percent_of_heat": 3.8}, {"branch": 5, "at": "q = (1/5, 1/3, 0)", "equivalent_wavevectors": 4, "frequency_cm-1": 66, "speed_km_per_s": 4.1, "lifetime_ps": 8.0, "percent_of_heat": 3.8}, {"branch": 2, "at": "q = (0, 0, 1/7)", "equivalent_wavevectors": 2, "frequency_cm-1": 28, "speed_km_per_s": 3.0, "lifetime_ps": 31, "percent_of_heat": 3.7}, {"branch": 2, "at": "q = (0, 1/3, 0)", "equivalent_wavevectors": 2, "frequency_cm-1": 17, "speed_km_per_s": 2.5, "lifetime_ps": 67, "percent_of_heat": 3.6}, {"branch": 2, "at": "q = (1/5, 0, 1/7)", "equivalent_wavevectors": 4, "frequency_cm-1": 39, "speed_km_per_s": 2.5, "lifetime_ps": 21, "percent_of_heat": 3.5}, {"branch": 1, "at": "q = (0, 1/3, 1/7)", "equivalent_wavevectors": 4, "frequency_cm-1": 28, "speed_km_per_s": 2.6, "lifetime_ps": 22, "percent_of_heat": 3.2}], "heat_capacity_weighted_anharmonic_linewidth_percent_of_frequency": 2.8, "cubic_forces_at_classical_thermal_displacements_percent_of_harmonic": 15, "four_phonon_percent_of_heat_carrying_phonons_scattering": 17, "tunnelling_percent_of_conductivity": 17}, "ground_state": {"method": "r²SCAN", "program": "our DFT code", "energy_above_hull_meV_per_atom": 0, "magnetic_order_without_4f_moments": "none"}, "notes_on_the_results": {"notes": ["The conductivity would be 26% higher without four-phonon scattering, and unchanged in the relaxation-time approximation.", "Our own correction for the longest sound waves, which phono3py's mesh samples poorly, gives 15% of the conductivity.", "The grains' walls are taken to scatter every phonon. The conductivity in grains includes 0.47 W/(m K) of tunnelling, which was calculated again with the walls' scattering added to the modes' widths. The values by axis within one grain include tunnelling.", "Tunnelling isn't calculated again for the mean values without four-phonon scattering and with one isotope of each element, but is held at 0.47 W/(m K).", "By the fitted force constants, the lowest optical mode at Γ is 39 cm⁻¹, with 77% of its kinetic energy on Er (76% on Er2) and 22% on F (11% on F2); and the lowest mode of the waves that double the cell, at q = (0, 1/2, 0), is 21 cm⁻¹, moving the atoms mostly along c, with 79% of its kinetic energy on Er (57% on Er2 and 22% on Er1) and 17% on F. Under 40 cm⁻¹ the fit can be off by tens of cm⁻¹, and can hide a weak instability. A mode can be low because its atoms are heavy, so these shares needn't show which atom is held most loosely.", "A separate calculation of its harmonic spectrum, by frozen waves, found no imaginary mode at its own wavevectors."]}, "run_times": {"this_property": ["Drawing of randomly displaced supercells: 3 s on 4 vCPUs (Intel Xeon).", "Our DFT code, r²SCAN single point, 40 runs: from 10 s (120 atoms, 2 k-points) to 53 s (200 atoms, 4 k-points) on 16 vCPUs (AMD EPYC), summing to 16 min.", "Our DFT code, r²SCAN DFPT permittivity and Born charges with their ground state (40 atoms, 18 k-points): 4.4 min on 16 vCPUs (AMD EPYC).", "phono3py and FourPhonon, phonon Boltzmann transport with three-phonon scattering and randomly sampled four-phonon processes, after a fit of force constants to given forces (40 atoms, 105 three-phonon q-points): 7.8 min on 16 vCPUs (AMD EPYC).", "Together these used 7.4 vCPU-hours."]}}